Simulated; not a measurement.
{"title": "Selective deposition: a molecule's loss from a full layer of butanal on bare Co(0001), by H₂O [water]", "notation": "A star marks what is bound to the surface. Where an atom or a bond is called the face's, it may be the layer's.", "scope": "Only a few sorts of loss were searched, and “the by-product” is whatever leaves the layer. The co-reactant has to react within the layer. Any that splits elsewhere on the metal and diffuses in is left out. No other isomer of what leaves was searched.", "series": [{"series": "Selective deposition: a molecule's loss from a layer of butanal on each surface, by H₂O [water]", "what_changes": "the surface"}, {"series": "Selective deposition: a molecule's loss from a layer of each inhibitor on bare Co(0001), by H₂O [water]", "what_changes": "the inhibitor"}, {"series": "Selective deposition: a molecule's loss from a layer of butanal on bare Co(0001), by each co-reactant", "what_changes": "the co-reactant"}], "method": {"slab": "The slab was cut from the bulk crystal, with 4 atomic layers. The lowest 2 are held at the bulk's places. Its pattern was then repeated in a wider cell. It carries a layer of C₄H₇O from butanal, held by C–Co and O–Co bonds (butanal → C₄H₇O* + ½ H₂), with 9 in the cell, or 6.1 per nm². Learned potentials proposed that packing, and it's full by our own criterion. For each sort of loss up to three molecules were tried, from the half that the potential finds better held (or the nearest pairs, for a disulfide), and the easiest is given. A weaker one may go sooner, and the last ones later. For this record DFT relaxed all but the 56 held atoms of the slab's 220 (Co₁₁₂C₃₆H₆₃O₉), in a periodic cell of 13.03 by 13.03 Å at 120° (1.47 nm²) that is 27.5 Å high.", "dft": "Plane-wave PAW DFT in our DFT code, with a cutoff of 540 eV (around which the plane waves fade out), a 2×2 mesh of k-points shifted from Γ by 0.5 and 0.5 of a step, Gaussian smearing of 0.2 eV and a dipole correction. Each gas is one molecule in a box, at the same cutoff. Structures were converged on r²SCAN+rVV10's own forces, to 0.03 eV/Å unless a doubt says otherwise, by our optimiser, in which a learned potential only chooses the next point. Each energy is then a single point with a search for lower electronic states, magnetic ones included. That search keeps the slab's magnetic order.", "search_for_poses": "The bound state is the lowest unreacted one that the searches for reactions met, so only places near the reacting sites were tried.", "search_for_reactions": "The sorts of reaction were chosen by rule, from the molecule's groups and the face's sites. Each was searched with the potential PET-MAD (PET-MAD-S 1.6, learned from r²SCAN without spin), with D3(BJ) added, from many docked starts at a few sites of each kind, by climbing from half-made bonds and by driving them. DFT followed the likeliest paths of the likeliest sorts, going by their tops and by how firmly their products are held. A product is its own path's, and a lower one may lie at another site. A saddle has a negative curvature in DFT, and was followed down on both sides. No barrier was searched for between the gas, the bound state and a path's own start. A lower path, or another reaction altogether, may exist.", "warnings": "The optimiser's points go through the program's interface for dynamics, which can warn of a trajectory's energy whenever the search jumps to an unrelated structure. A real change of electronic state at a given structure shows against its single point, and is then listed as a doubt.", "states": "All of these are r²SCAN+rVV10's, unless a key names another method. An atom's number is its place in the cell, and a bonded neighbour is any atom within about 1.3 times the sum of the covalent radii, which at a saddle can be a mere contact. Energies count from the surface before the step, with any arriving gas far away. An imaginary wavenumber is from DFT's curvature along a direction that the optimiser's model gave, so its size is a lower limit. Atoms' moments are Hirshfeld's. Where a molecule has no bound empty level, its LUMO is a state of its box. The dipole is the whole cell's, and is positive where its positive end is on top. Lists of vibrations hold the other atoms still, and so can give a smaller imaginary one. Positions are those of the molecule and the atoms that hold it, with the vacuum along +z."}, "known_errors": ["This method's transition states missed our check against measurements: r²SCAN+rVV10 put 18 of 19, mostly of small molecules on silicon and metals, lower against the gas than experiments do, and was off by 0.38 eV on average (76% of their mean size, or 3.7 decades in a rate at 250 °C), and rev-vdW-DF2 by 0.30 eV (59%). A second check judged r²SCAN+rVV10's mean errors by pass marks that we fixed beforehand. Its measurements are mostly of small molecules, and its desorptions mostly of weakly bound ones, near 200 K. The 55 free-energy barriers to desorption from metals were 22% off, mostly too high, which passes, but is no better than guessing one value for all (rev-vdW-DF2 was 30% off, mostly too low, and misses). Without Au and Ag r²SCAN+rVV10's error is 32%, which would miss. The 31 on bare oxides and graphite were 18% off, which passes (rev-vdW-DF2 was 29% off, and misses). The 20 prefactors of desorption were 1.5 decades off, mostly too high, which only just passes, but is no better than guessing one value for all. The 16 free-energy barriers to a first reaction on metals were 26% off, mostly too low, which misses (rev-vdW-DF2 was 26% off, mostly too low, and misses). The 14 free-energy barriers to a layer's decomposition on metals were 51% off, mostly too high, which misses, and is no better than guessing one value for all (rev-vdW-DF2 was 50% off, and misses). The worst was four times too high, in a perfect layer that left its fragments no free site, and 3 more layers gave no value. The 10 chances that a precursor reacts at a collision were 4.2 decades off, too high in 8, which misses, and is no better than guessing one value for all (rev-vdW-DF2 was 4.0 decades off, too high in 8, and misses). About half of those references are our estimates from the dose that saturates a face, whereas the calculation is for its best site. The 12 chances that H₂ or CH₄ reacts at a collision with a metal were 1.6 decades off, too high in 12, which passes (rev-vdW-DF2 was 1.0 decades off, too high in 10, and passes). The 43 full layers' densities were 27% off, which misses. On metals the outcome was right for 42 of 43 molecules that react on heating, and 18 of 27 that leave whole, which misses. Another 5 of its slowest cases hadn't ended. No rate was checked for a precursor of Mo, Ru or Hf, on a native oxide, or for any precursor on a layer.", "Four cases with cobalt's spin, three of them on its oxide, were repeated in VASP as r²SCAN+rVV10 single points. Of their 14 energies, 12 agree within 0.03 eV (by 1% of their mean size, on average). The other two are 0.4 and 1.1 eV higher in VASP (32% and 24%), which kept another spin in the first, and probably another electronic state in the second. Two repeats on the metal didn't finish.", "Outside the rates, energies are electronic ones, extrapolated to no smearing, with no zero-point, thermal or entropy terms and no spin–orbit coupling. They hold for this slab and coverage, and the slab's size wasn't varied for this case.", "The layer is one small, perfect patch, and its neighbours' rearranging adds noise to every energy. A molecule beside a gap, a step or an earlier loss may go much sooner. One that has made further bonds to the face or to its neighbours, which this layer leaves out, may go much later.", "These are calculated steps on ideal slabs, and no forecast of whether or where a film grows, even where the methods agree. A rule that we built on such steps called 22 of 50 published cases of selective deposition rightly (44%), where always saying “no selectivity” gets 25."], "doubts": ["Some of these results are doubtful; see the notes after them."], "reactions": [{"sort": "the group's replacement by the co-reactant", "equation": "C₄H₇O* + H₂O → butanal + OH*", "reacting_bonds": {"where_the_path's_search_began": "at a Co atom bonded to nine Co, for the first molecule that was tried", "bonds_to_form": ["H222–C200"], "bonds_to_break": ["O221–H222"], "pairs_that_the_search_drew_together": ["O221–Co108"], "bonds_free_to_break_or_stay": ["C200–Co86", "C200–Co87", "C200–Co109", "O201–Co86", "O201–Co109"]}, "outcome": "Two saddles were found on the path. The product has a lower form, which a learned potential found and DFT relaxed, and the way to it wasn't calculated.", "doubts": ["Some of these results are doubtful; see the notes after them."], "values": [{"quantity": "energy of the highest saddle, from the reactants apart", "eV": {"r²SCAN+rVV10": 1.26, "optB88-vdW": 1.34, "rev-vdW-DF2": 1.33, "RPBE": 2.25}}, {"quantity": "largest rise to a saddle on the path itself, between the two states that give it in r²SCAN+rVV10", "definition": "The energy of saddle 1 less that of the adsorbed complex. It's the path's largest rise from a minimum to a later saddle. The path itself starts 0.22 eV above the latter, and no barrier between those two was calculated.", "eV": {"r²SCAN+rVV10": 1.01, "optB88-vdW": 0.79, "rev-vdW-DF2": 0.75, "RPBE": 0.86}, "agreement": "The slab's 3 methods with dispersion span 0.26 eV, or 26% of r²SCAN+rVV10's value."}, {"quantity": "reaction energy with all the products on the surface, from the reactants apart", "eV": {"optB88-vdW": 0.84, "rev-vdW-DF2": 0.81, "RPBE": 1.74}}, {"quantity": "reaction energy with the by-product in the gas, from the reactants apart", "eV": {"optB88-vdW": 1.04, "rev-vdW-DF2": 0.88, "RPBE": -0.44}}, {"quantity": "the same, with the product in its settled form", "eV": {"optB88-vdW": 0.57, "rev-vdW-DF2": 0.4, "RPBE": -0.93}}, {"quantity": "desorption energy of the by-product, which includes the surface's relaxation afterwards, with no barrier searched for", "eV": {"r²SCAN+rVV10": 0.24, "optB88-vdW": 0.2, "rev-vdW-DF2": 0.06, "RPBE": -2.18}}], "notes": ["Where two minima follow each other on the path, the saddle between them wasn't located. They can differ in conformation or in bonding."], "states": [{"state": "the path's start", "is": "a minimum", "energy_eV": 0.48, "lengths_Å": {"H222–C200": 3.21, "O221–H222": 0.96, "O221–Co108": 2.12, "C200–Co86": 2.58, "C200–Co87": 1.87, "C200–Co109": 2.55, "O201–Co86": 2.01, "O201–Co109": 2.87}, "other_bonds_since_the_reactants": "Co97–C128, Co97–O129, Co99–C152, Co111–C188 and Co111–O189 formed, and Co85–O213, Co95–O117 and Co104–C152 parted"}, {"state": "saddle 1", "is": "a saddle", "energy_eV": 1.26, "lengths_Å": {"H222–C200": 3.04, "O221–H222": 1.47, "O221–Co108": 1.99, "C200–Co86": 2.58, "C200–Co87": 1.89, "C200–Co109": 2.53, "O201–Co86": 2.01, "O201–Co109": 2.89}, "angles_deg": {"O221–H222–C200": 82, "Co86–C200–H222": 66, "Co87–C200–H222": 99, "Co109–C200–H222": 35}, "imaginary_wavenumber_per_cm": 928, "bonded_neighbours_Å": {"Co86": "O201 2.01, 9 Co at 2.37 to 2.51", "Co87": "C200 1.89, 9 Co at 2.41 to 2.57", "Co108": "H222 1.82, O221 1.99, 9 Co at 2.42 to 2.51", "Co109": "H222 1.75, 9 Co at 2.35 to 2.53", "C200": "O201 1.27, C199 1.50, Co87 1.89", "O201": "C200 1.27, Co86 2.01", "O221": "H223 0.97, Co108 1.99", "H222": "Co109 1.75, Co104 1.76, Co108 1.82"}, "bader_charges_e": {"Co86": 0.26, "Co87": 0.1, "Co108": 0.29, "Co109": 0.11, "C200": 0.56, "O201": -1.19, "O221": -1.1, "H222": -0.02}, "moments_muB": {"cell": 198.39, "Co86": 1.87, "Co87": 1.37, "Co108": 1.82, "Co109": 1.73, "C200": -0.08, "O201": 0.0, "O221": -0.01, "H222": -0.02}, "work_function_eV": 3.61, "dipole_e_Å": 1.25, "other_bonds_since_the_reactants": "Co97–C128, Co97–O129, Co99–C152, Co104–H222, Co111–C188 and Co111–O189 formed, and Co85–O213, Co95–O117 and Co104–C152 parted"}, {"state": "intermediate 1", "is": "a minimum", "energy_eV": 0.15, "lengths_Å": {"H222–C200": 2.57, "O221–H222": 2.66, "O221–Co108": 1.93, "C200–Co86": 2.47, "C200–Co87": 2.01, "C200–Co109": 2.09, "O201–Co86": 1.99, "O201–Co109": 2.73}, "other_bonds_since_the_reactants": "Co97–C128, Co97–O129, Co99–C152, Co104–H222, Co108–H222, Co109–H222, Co111–C188 and Co111–O221 formed, and Co85–C212, Co85–O213 and Co95–O117 parted"}, {"state": "intermediate 2", "is": "a minimum", "lengths_Å": {"H222–C200": 2.26, "O221–H222": 2.72, "O221–Co108": 1.92, "C200–Co86": 2.56, "C200–Co87": 2.39, "C200–Co109": 1.91, "O201–Co86": 1.99, "O201–Co109": 2.65}, "bonded_neighbours_Å": {"Co86": "O201 1.99, 9 Co at 2.36 to 2.51", "Co87": "9 Co at 2.39 to 2.51", "Co108": "H222 1.80, O221 1.92, 9 Co at 2.34 to 2.58", "Co109": "H222 1.63, C200 1.91, 9 Co at 2.42 to 2.54", "C200": "O201 1.26, C199 1.51, Co109 1.91", "O201": "C200 1.26, Co86 1.99", "O221": "H223 0.96, Co108 1.92, Co111 2.00, Co107 2.00", "H222": "Co109 1.63, Co104 1.68, Co108 1.80"}, "bader_charges_e": {"Co86": 0.28, "Co87": 0.13, "Co109": 0.14, "C200": 0.58, "O201": -1.17, "O221": -1.18, "H222": -0.3}, "moments_muB": {"cell": 198.94, "Co86": 1.9, "Co87": 1.83, "Co108": 1.91, "Co109": 1.23, "C200": -0.05, "O201": 0.03, "O221": 0.12, "H222": -0.01}, "work_function_eV": 3.44, "dipole_e_Å": 1.39, "other_bonds_since_the_reactants": "Co97–C128, Co97–O129, Co99–C152, Co104–H222, Co107–O221, Co108–H222, Co109–H222, Co111–C188 and 2 more formed, and Co85–C212, Co85–O213, Co95–O117 and Co110–C176 parted"}, {"state": "saddle 2", "is": "a saddle", "energy_eV": 0.48, "lengths_Å": {"H222–C200": 1.39, "O221–H222": 3.0, "O221–Co108": 1.91, "C200–Co86": 2.59, "C200–Co87": 2.62, "C200–Co109": 1.93, "O201–Co86": 1.99, "O201–Co109": 2.67}, "angles_deg": {"O221–H222–C200": 96, "Co86–C200–H222": 94, "Co87–C200–H222": 116, "Co109–C200–H222": 53}, "imaginary_wavenumber_per_cm": 484, "bonded_neighbours_Å": {"Co86": "O201 1.99, 9 Co at 2.37 to 2.51", "Co87": "9 Co at 2.37 to 2.50", "Co108": "O221 1.91, 9 Co at 2.32 to 2.58", "Co109": "H222 1.57, C200 1.93, 9 Co at 2.43 to 2.50", "C200": "O201 1.27, H222 1.39, C199 1.51, Co109 1.93", "O201": "C200 1.27, Co86 1.99", "O221": "H223 0.96, Co108 1.91, Co107 2.00, Co111 2.01", "H222": "C200 1.39, Co109 1.57"}, "bader_charges_e": {"Co86": 0.27, "Co87": 0.12, "Co108": 0.27, "C200": 0.62, "O201": -1.17, "O221": -1.18, "H222": -0.08}, "moments_muB": {"cell": 198.87, "Co86": 1.87, "Co87": 1.87, "Co108": 1.94, "Co109": 1.26, "C200": -0.03, "O201": 0.01, "O221": 0.12, "H222": 0.0}, "work_function_eV": 3.42, "dipole_e_Å": 1.4, "other_bonds_since_the_reactants": "Co97–C128, Co97–O129, Co99–C152, Co107–O221, Co111–C188, Co111–O189 and Co111–O221 formed, and Co85–C212, Co85–O213, Co95–O117 and Co110–C176 parted"}, {"state": "intermediate 3", "is": "a minimum", "energy_eV": 0.19, "lengths_Å": {"H222–C200": 1.16, "O221–H222": 2.84, "O221–Co108": 1.89, "C200–Co86": 2.7, "C200–Co87": 2.12, "C200–Co109": 2.11, "O201–Co86": 1.98, "O201–Co109": 2.81}, "other_bonds_since_the_reactants": "Co87–O201, Co97–C128, Co97–O129, Co99–C152, Co107–O221, Co109–H222, Co111–C188, Co111–O189 and 1 more formed, and Co85–C212 and Co85–O213 parted"}, {"state": "the path's end", "is": "a minimum", "lengths_Å": {"H222–C200": 1.14, "O221–H222": 2.38, "O221–Co108": 1.93, "C200–Co86": 2.68, "C200–Co87": 2.09, "C200–Co109": 2.14, "O201–Co86": 1.99, "O201–Co109": 2.85}, "bonded_neighbours_Å": {"Co86": "O201 1.99, 9 Co at 2.33 to 2.50", "Co87": "O201 2.03, C200 2.09, 9 Co at 2.42 to 2.56", "Co108": "O221 1.93, 9 Co at 2.37 to 2.55", "Co109": "H222 1.82, C200 2.14, 9 Co at 2.36 to 2.50", "C200": "H222 1.14, O201 1.37, C199 1.51, Co87 2.09, Co109 2.14", "O201": "C200 1.37, Co86 1.99, Co87 2.03", "O221": "H223 0.96, Co108 1.93, Co111 2.08", "H222": "C200 1.14, Co109 1.82"}, "bader_charges_e": {"Co86": 0.3, "Co87": 0.23, "Co108": 0.26, "C200": 0.32, "O201": -1.12, "O221": -1.17, "H222": 0.0}, "moments_muB": {"cell": 199.64, "Co86": 1.94, "Co87": 1.73, "Co108": 1.91, "Co109": 1.71, "C200": 0.0, "O201": 0.1, "O221": 0.1, "H222": 0.01}, "work_function_eV": 3.51, "dipole_e_Å": 1.33, "other_bonds_since_the_reactants": "Co87–O201, Co97–C128, Co97–O129, Co99–C152, Co109–H222, Co111–C188, Co111–O189 and Co111–O221 formed, and Co85–O213 parted"}, {"state": "the surface after the step", "is": "a minimum", "lengths_Å": {"O221–Co108": 2.03}, "bonded_neighbours_Å": {"Co86": "O221 2.01, 9 Co at 2.39 to 2.55", "Co87": "9 Co at 2.35 to 2.48", "Co108": "O221 2.03, 9 Co at 2.40 to 2.55", "Co109": "O221 1.99, 9 Co at 2.37 to 2.52", "O221": "H223 0.96, Co109 1.99, Co86 2.01, Co108 2.03"}, "bader_charges_e": {"Co86": 0.26, "Co108": 0.25, "Co109": 0.22, "O221": -1.23}, "moments_muB": {"cell": 199.37, "Co86": 1.92, "Co87": 1.88, "Co108": 1.93, "Co109": 1.87, "O221": 0.1}, "work_function_eV": 3.42, "cell's_moment_by_method_muB": {"r²SCAN+rVV10": 199.4, "rev-vdW-DF2": 179.7, "optB88-vdW": 178.7, "RPBE": 182.6}, "dipole_e_Å": 1.41, "other_bonds_since_the_reactants": "Co86–O221, Co97–C128, Co97–O129, Co99–C152, Co109–O221, Co111–C188 and Co111–O189 formed"}, {"state": "the leaving gas", "is": "a molecule of C₄H₈O", "lengths_Å": {"H222–C200": 1.11}, "bonded_neighbours_Å": {"C200": "H222 1.11, O201 1.20, C199 1.50", "O201": "C200 1.20", "H222": "C200 1.11"}, "bader_charges_e": {"C200": 1.07, "O201": -1.17, "H222": 0.0}, "homo_lumo_gap_eV": {"r²SCAN+rVV10": 4.53}}, {"state": "the settled product", "bonded_neighbours_Å": {"Co86": "O221 2.01, 9 Co at 2.43 to 2.53", "Co87": "O117 2.10, C116 2.11, 9 Co at 2.40 to 2.52", "Co108": "O221 2.03, 9 Co at 2.39 to 2.54", "Co109": "O221 1.99, 9 Co at 2.38 to 2.54", "O221": "H223 0.96, Co109 1.99, Co86 2.01, Co108 2.03"}, "bader_charges_e": {"Co86": 0.36, "Co87": 0.18, "Co108": 0.24, "Co109": 0.23, "O221": -1.23}, "moments_muB": {"cell": 198.91, "Co86": 1.99, "Co87": 1.74, "Co108": 1.94, "Co109": 1.89, "O221": 0.1}, "work_function_eV": 3.53, "dipole_e_Å": 1.32}], "vibrations_at_its_top": {"method": "r²SCAN+rVV10, harmonic, with imaginary wavenumbers written as negative", "moving_atoms": "C4H11CoO2", "zero_point_energy_less_the_reactants_eV": -0.07, "wavenumbers_per_cm": [3532, 3099, 3093, 3081, 3049, 3017, 3012, 3001, 2987, 2895, 1494, 1487, 1474, 1445, 1395, 1385, 1348, 1309, 1284, 1229, 1219, 1215, 1154, 1112, 1081, 1064, 1048, 1001, 981, 900, 885, 851, 818, 754, 704, 694, 432, 415, 409, 366, 322, 277, 250, 219, 212, 206, 198, 179, 172, 164, 152, 105, 95, -930]}, "positions_Å": {"saddle 1": "Co86 10.30 4.33 11.99; Co87 10.68 6.76 12.04; Co104 6.02 5.13 11.98; Co108 7.93 3.51 12.02; Co109 8.42 5.94 11.91; C197 9.87 7.01 17.55; C198 10.11 6.17 16.30; C199 9.73 6.91 15.01; C200 10.13 6.19 13.76; O201 10.26 4.94 13.90; H202 10.21 6.49 18.44; H203 8.81 7.24 17.68; H204 10.40 7.96 17.49; H205 11.16 5.88 16.24; H206 9.54 5.24 16.36; H207 10.12 7.93 14.99; H208 8.64 7.04 14.95; O221 7.87 3.94 13.97; H222 7.45 4.96 13.00; H223 8.76 4.26 14.22", "the surface after the step": "Co86 10.31 4.32 12.04; Co87 10.75 6.72 11.91; Co108 7.91 3.45 12.01; Co109 8.40 5.92 11.97; O221 8.86 4.60 13.40; H223 8.88 4.84 14.33"}, "notes_on_the_results": {"doubts": ["The path's start lies 0.48 eV above the reactants apart. No path up to it was converged, so a higher saddle may lie there.", "By the surface after the step, Co97–C128 formed too. The energies include that."]}}], "rates": {"about": "Rates are by transition-state theory, from each named method's energies on r²SCAN+rVV10's structures, with a value for each temperature. The spread is the range of the methods' logarithms. rev-vdW-DF2 and optB88-vdW are close kin, so their agreement shows little. Gases are ideal, with their translation, rigid rotation, symmetry number and spin. Calculated vibrations are r²SCAN+rVV10's harmonic ones, of the whole molecule and of the surface's light atoms that it engages. A small imaginary one counts as real, and any under 50 cm⁻¹ is raised to that. Every site is taken to cover 0.2 nm², to match the calculated one, to ignore its neighbours and to trap each molecule that strikes it while it's empty. Desorption follows from that by detailed balance. “At once” marks a constant over kT/h, about 10¹³ s⁻¹, where this theory fails and no spread is given. A reaction's rate is how fast an unreacted site is converted for good, if that were its only reaction. A layer's group that leaves as a molecule counts as lost only once it's in the gas. The rate includes the wait for a molecule, so it can't exceed the collisions, and methods that all reach that limit may still differ on the barrier. Tunnelling, other conformers and a weakly bound molecule's free gliding are left out, so the spread isn't the whole error. These are single steps on an ideal face, and not rates of growth.", "celsius": [150, 250, 350, 450], "gas_pressure_Pa": 10, "log10_collisions_with_a_site_per_second": [4.8, 4.7, 4.7, 4.7], "reactions": [{"equation": "C₄H₇O* + H₂O → butanal + OH*", "vibrations": "calculated", "log10_reverse_rate_constant_per_second": {"r²SCAN+rVV10": [0.7, 3.1, 4.8, 5.9], "rev-vdW-DF2": [8.6, 9.5, 10.1, 10.6], "optB88-vdW": [8.7, 9.6, 10.2, 10.6], "spread": [8.0, 6.5, 5.4, 4.7]}, "desorption_of_its_by_product": "at once", "log10_chance_that_a_colliding_molecule_reacts_before_it_leaves": {"r²SCAN+rVV10": [-18.3, -15.6, -13.7, -12.3], "rev-vdW-DF2": [-19.1, -16.2, -14.2, -12.8], "optB88-vdW": [-19.3, -16.4, -14.4, -12.9], "spread": [1.0, 0.8, 0.7, 0.6]}, "log10_rate_per_site_per_second": {"r²SCAN+rVV10": [-13.5, -10.9, -9.0, -7.7], "rev-vdW-DF2": [-14.3, -11.5, -9.6, -8.1], "optB88-vdW": [-14.5, -11.6, -9.7, -8.2], "spread": [1.0, 0.7, 0.7, 0.5]}}]}, "notes_on_the_results": {"doubts": ["The layer is crowded, in that its weakest molecule gains 0.4 eV less than a lone one in r²SCAN+rVV10. Any one molecule's loss can relieve that, so a fast loss may only thin the layer.", "No bound state of the whole molecule was found."]}, "run_times": ["r²SCAN+rVV10 relaxation in our DFT code, with the learned potential PET-MAD choosing the steps, 7 runs (210 to 223 atoms): 1,255 to 7,748 s each on 32 vCPUs (AMD EPYC, Intel Xeon).", "r²SCAN+rVV10 single point in our DFT code, with a search for lower electronic states, 14 runs (210 to 223 atoms): 479 to 1,797 s each on 32 vCPUs (AMD EPYC, Intel Xeon).", "r²SCAN+rVV10 relaxation of a molecule in our DFT code, with the learned potential PET-MAD choosing the steps, 2 runs (3 to 13 atoms): 14 to 25 s each on 8 vCPUs (AMD EPYC).", "r²SCAN+rVV10 single point of a molecule in our DFT code, with a search for lower electronic states, 2 runs (3 to 13 atoms): 15 to 28 s each on 8 vCPUs (AMD EPYC).", "search for the step's paths with the learned potential PET-MAD and D3(BJ) (223 atoms): 13,525 s on 32 vCPUs (AMD EPYC).", "r²SCAN+rVV10 search for saddles and their ends in our DFT code, with the learned potential PET-MAD choosing the steps (223 atoms): 49,267 s on 32 vCPUs (Intel Xeon).", "anneals by molecular dynamics, and relaxations with a learned potential, and not DFT (210 atoms): 32 s on one shared H100.", "rev-vdW-DF2 single point in our DFT code, with a search for lower electronic states, 2 runs (210 to 220 atoms): 257 to 361 s each on 32 vCPUs (AMD EPYC).", "optB88-vdW single point in our DFT code, with a search for lower electronic states, 2 runs (210 to 220 atoms): 261 to 342 s each on 32 vCPUs (AMD EPYC).", "RPBE single point in our DFT code, with a search for lower electronic states, 2 runs (210 to 220 atoms): 264 to 275 s each on 32 vCPUs (AMD EPYC).", "rev-vdW-DF2 single point of a molecule in our DFT code, with a search for lower electronic states, 2 runs (3 to 13 atoms): 9 to 44 s each on 8 vCPUs (AMD EPYC, Intel Xeon).", "optB88-vdW single point of a molecule in our DFT code, with a search for lower electronic states, 2 runs (3 to 13 atoms): 16 to 38 s each on 8 vCPUs (AMD EPYC, Intel Xeon).", "RPBE single point of a molecule in our DFT code, with a search for lower electronic states, 2 runs (3 to 13 atoms): 6 to 21 s each on 8 vCPUs (AMD EPYC, Intel Xeon).", "rev-vdW-DF2 single points on 6 structures in our DFT code, with a search for lower electronic states (223 atoms): 2,090 s on 32 vCPUs (Intel Xeon).", "optB88-vdW single points on 6 structures in our DFT code, with a search for lower electronic states (223 atoms): 1,811 s on 32 vCPUs (AMD EPYC).", "RPBE single points on 6 structures in our DFT code, with a search for lower electronic states (223 atoms): 1,504 s on 32 vCPUs (AMD EPYC).", "r²SCAN+rVV10 force constants by finite differences in our DFT code, 8 runs (210 to 223 atoms): 1,246 to 8,011 s each on 32 vCPUs (AMD EPYC, Intel Xeon).", "r²SCAN+rVV10 force constants by finite differences in our DFT code, 2 runs (3 to 13 atoms): 57 to 424 s each on 8 vCPUs (AMD EPYC)."]}